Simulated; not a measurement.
{"formula": "Sr3NbAs3O", "space_group": "Pnma", "property": "refractive index and optical absorption", "method": {"name": "r²SCAN+rVV10 by independent particles, moved to HSE06's gap, without excitons, local fields, phonons or spin–orbit coupling", "program": "dft", "known_error": "In our tests on 54 crystals with direct gaps over 1.2 eV, it missed the refractive index measured below the gap by 3% on average, while Abbe numbers were about a quarter too high, and absorption near the edge was often only half the measured."}, "notes": ["The onsets share the error of HSE06's gap. In our tests on 150 semiconductors to which it gave 1 to 4 eV, HSE06 missed the measured gap by 0.3 eV on average, and was up to about 1 eV too narrow in ionic ones.", "Coordinates of k are in the reciprocal axes of the conventional cell.", "The remaining notes are on the crystal's structure and ground state.", "The gap in r²SCAN+rVV10 is typically 20 to 30% too narrow, by our tests."], "structure": {"cell": {"a": 6.394, "b": 10.693, "c": 12.931}, "sites": [["Sr", "4c", 0.2314, 0.25, 0.1282], ["Sr", "8d", 0.2472, 0.5438, 0.3718], ["Nb", "4c", 0.1572, 0.25, 0.5491], ["As", "4c", 0.2358, 0.25, 0.3642], ["As", "8d", 0.2379, 0.5477, 0.1236], ["O", "4c", 0.3631, 0.25, 0.9453]], "relaxed_in": "r²SCAN+rVV10", "starting_structure": "a guess, made by putting other elements into another crystal's structure, and relaxing or resizing it with learned potentials"}, "values": {"refractive_index_at_long_wavelengths": 2.78, "electronic_permittivity": 7.7, "refractive_index_at_589_nm": 3.81, "refractive_index_at_589_nm_by_polarisation": {"along a": 2.87, "along b": 4.24, "along c": 4.18}, "birefringence_at_long_wavelengths": 0.463, "birefringence_at_589_nm": 1.363, "abbe_number": null, "onset_of_direct_absorption_at_1_per_μm_eV": 1.92, "onset_above_band_gap_eV": 0.17, "onset_of_direct_absorption_at_10_per_μm_eV": 2.14, "direct_absorption_at_589_nm_per_μm": 6.4, "efficiency_of_an_ideal_solar_cell_0.5_μm_thick_by_direct_absorption_percent": 23.2}, "ground_state": {"method": "r²SCAN+rVV10", "program": "dft", "energy_above_hull_meV_per_atom": 0, "magnetic_order": "none"}, "notes_on_the_results": {"notes": ["Every transition is moved up by 0.30 eV, which makes the least direct gap 1.80 eV, as in HSE06. The band gap in HSE06 is 1.75 eV, and without phonons nothing is absorbed between the two.", "The transition across r²SCAN+rVV10's least direct gap, at a point near k = (0, 0.33, 0.11), is weak: its Kane energy 2|p|²/m is 0.15 eV, as a mean over polarisations (0.00 along a, 0.04 along b and 0.40 along c). The first transition at that point whose mean Kane energy is 1 eV or more lies 0.33 eV higher.", "Some polarisation reaches 1 per μm at 1.82 eV, and at 2.04 eV all of them do, a spread of 0.23 eV. By axis, it is first reached at 1.96 eV along a, 2.04 eV along b and 1.82 eV along c.", "Up to 9 eV, the mean ε₂, smoothed by 0.1 eV, has peaks of 8.8 at 3.3 eV, 8.6 at 4.2 eV and 5.6 at 7.5 eV.", "Light of 589 nm lies above the direct gap, so the index there is the real part of a complex one, which we haven't tested and which can change fast with the wavelength. The mean index doesn't rise from 656 nm to 486, where it is 3.39 and 3.38, so it has no Abbe number.", "Sunlight (AM1.5G) offers 21.0 mA/cm² above the band gap of 1.75 eV, of which a film 500 nm thick on a mirror, with no reflection at its front, absorbs 17.4. With only the radiative loss of a perfect absorber with that gap, a film's efficiency would be 23.2%."]}, "run_times": {"this_property": ["HSE06 single point with band energies (32 atoms, 8 k-points, bands at 7 k-points): 35 s on 32 vCPUs (AMD EPYC).", "r²SCAN+rVV10 single point with independent-particle optics (32 atoms, 24 k-points, 12-point k-mesh for the optics, 425 bands, k·p interpolation between the k-points): 87 s on 16 vCPUs (AMD EPYC).", "r²SCAN+rVV10 single point with independent-particle optics (32 atoms, 24 k-points, 1 k-point for the optics, 129 empty bands): 46 s on 16 vCPUs (AMD EPYC).", "Together these used 54 vCPU-minutes."]}}